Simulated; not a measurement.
{"formula": "Nd4InSbS9", "space_group": "P4_32_12", "property": "a calculation that gave no result", "of": "relaxed structure and ground state", "method": {"name": "rev-vdW-DF2", "program": "VASP 6.6.1", "in_general": "The crystal is relaxed with density functional theory in VASP, a plane-wave PAW code, using rev-vdW-DF2, a nonlocal van der Waals functional, with spin. DFT starts from a learned potential's guess (PET-MAD or PET-OMat) where that lies near the starting structure, and from the starting structure too where the guess goes far. A few collinear magnetic orders are tried wherever a moment survives, and the relaxation keeps the starting symmetry unless such an order lowers it. All this is at 0 K, for perfectly ordered crystals, without zero-point energy, spin–orbit coupling or a Hubbard U. VASP gives the energies, forces and stresses, and our own optimiser moves the atoms and the cell, with the stress corrected for the finite cutoff."}, "notes": ["Its times may leave out other runs that it had begun."], "structure": {"relaxed_in": null, "starting_structure": "a measured one from the Crystallography Open Database", "before_relaxation": {"space_group": "P4_32_12", "cell": {"a": 10.072, "c": 27.829}, "sites": [["Nd", "8b", 0.0016, 0.233, 0.3007], ["Nd", "8b", 0.0103, 0.3494, 0.4472], ["Nd", "8b", 0.0562, 0.7277, 0.5924], ["Nd", "8b", 0.0597, 0.2756, 0.5883], ["In", "8b", 0.013, 0.7957, 0.4531], ["Sb", "8b", 0.0092, 0.1414, 0.8054], ["S", "4a", 0.193, 0.193, 0], ["S", "4a", 0.8165, 0.8165, 0], ["S", "8b", 0.001, 0.4967, 0.7814], ["S", "8b", 0.0036, 0.6021, 0.401], ["S", "8b", 0.0047, 0.9904, 0.3989], ["S", "8b", 0.0099, 0.1771, 0.7112], ["S", "8b", 0.02, 0.812, 0.7003], ["S", "8b", 0.1766, 0.7015, 0.8736], ["S", "8b", 0.1899, 0.2981, 0.372], ["S", "8b", 0.1975, 0.7934, 0.9943]]}}, "notes_on_the_results": {"notes": ["It was stopped before it finished."]}, "run_times": {"this_calculation": ["The learned potential PET-OMat, first guess at the structure, which DFT may not use (120 atoms): 18 s on 4 vCPUs (Intel Xeon).", "VASP, rev-vdW-DF2 single point, 2 runs (120 atoms): 2.3 h (4 k-points, spin-polarised, light settings) and 3.5 h (18 k-points) on 32 vCPUs (Intel Xeon).", "The learned potential PET-OMat, finite-difference Hessian to precondition DFT's relaxation (120 atoms): 26 s on 4 vCPUs (Intel Xeon).", "VASP, rev-vdW-DF2 relaxation (120 atoms, 4 k-points, 4 steps): 2.6 h on 32 vCPUs (AMD EPYC).", "VASP, rev-vdW-DF2 single point with band energies, unfinished, 2 runs (120 atoms): 10 h (9 k-points) and 10 h (18 k-points) on 32 vCPUs (Intel Xeon).", "Together these used 913 vCPU-hours."]}}